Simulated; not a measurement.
{"formula": "YAg3Sc2S6", "space_group": "C2/m", "property": "band gap under pressure", "method": {"name": "r²SCAN, from cells of slightly less and more volume with the shape and atoms relaxed, at 0 K", "program": "dft", "known_error": "In our tests of r²SCAN on nine mostly stiff crystals without moments, the gap's dE/d ln V was on average 1.0 eV from the measured one and its dE/dP 7 meV per GPa, though a soft crystal's error per GPa can be many times that."}, "notes": ["The remaining notes are on the crystal's structure and ground state.", "r²SCAN puts Cu's and Ag's filled d levels too high, so such a compound's gap is typically 0.6 to 1.1 eV too narrow, and can close."], "caution": "Some of these results are doubtful; see the notes after them.", "structure": {"cell": {"a": 15.449, "b": 3.847, "c": 9.164, "beta": 107.83}, "sites": [["Ag", "2a", 0, 0, 0], ["Ag", "4i", 0.3257, 0, 0.5852], ["Y", "2c", 0, 0, 0.5], ["Sc", "4i", 0.3317, 0, 0.1579], ["S", "4i", 0.1603, 0, 0.0236], ["S", "4i", 0.1827, 0, 0.652], ["S", "4i", 0.4934, 0, 0.7072]], "relaxed_in": "r²SCAN", "starting_structure": "a calculated one from the Alexandria database"}, "values": {"gap_slope_with_pressure_meV_per_GPa": -151, "gap_slope_with_log_volume_eV": 4.29, "least_direct_gap_slope_with_log_volume_eV": null, "hydrostatic_bulk_modulus_GPa": 28.4}, "ground_state": {"method": "r²SCAN", "program": "dft", "energy_above_hull_meV_per_atom": 31, "band_gap_eV": 1.93, "magnetic_order": "none"}, "notes_on_the_results": {"notes": ["With 2% less and more volume (steps of 0.02 in ln V), and the shape and atoms relaxed, the pressure changes by +0.57 and −0.56 GPa, which is a bulk modulus of 28.4 GPa. Each 1% of volume changes a by −0.05%, b by 0.19% and c by 1.11%, and the angles too.", "The r²SCAN gap changes by −84 meV when squeezed and by +88 meV when stretched, so dE/d ln V is 4.29 eV and dE/dP is −151.1 meV per GPa.", "The least direct gap changes by −54 meV when squeezed and by +23 meV when stretched. Those make no single slope. The squeezed side alone gives a dE/d ln V of 2.70 eV and the stretched side 1.17, and neither counts as a result."]}, "run_times": {"this_property": ["r²SCAN relaxation in a fixed cell, 7 runs (12 atoms, 160 k-points): from 14 s (3 steps) to 19 s (5 steps) on 16 vCPUs (AMD EPYC), summing to 1.9 min.", "r²SCAN single point with band energies, 3 runs (12 atoms, 36 k-points): from 15 s (bands at 49 k-points) to 17 s (bands at 59 k-points) on 4 vCPUs (AMD EPYC), summing to 48 s.", "Together these used 34 vCPU-minutes."]}}